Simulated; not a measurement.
{"formula": "Nd3CuSiS7", "space_group": "P6_3", "property": "effective masses", "method": {"name": "r²SCAN without spin–orbit coupling or phonons, as the bare bands' conductivity masses, averaged over each edge's carriers at 300 K", "program": "Our DFT code and BoltzTraP2 26.3.1", "known_error": "We have no test with 4f electrons in the core, and in our tests against HSE06 with spin–orbit coupling, r²SCAN's mean masses were 8% off for the electrons of 12 semiconductors and 13% off for the holes of nine, which were mostly too light."}, "notes": ["A carrier's mass is the harmonic mean over directions.", "The distance to the next band is the least at one k-point, among the states within 0.1 eV of the edge.", "Real 4f levels, which are left out, can lie within the gap, and then take the place of a band edge.", "Coordinates of k are in the reciprocal axes of the conventional cell.", "The remaining notes are on the crystal's structure and ground state.", "Nd is calculated as trivalent, with its 4f electrons held in the core, so their moment and levels are left out. Its PAW file is pslibrary's, regenerated with an added f projector that was set by agreement with VASP.", "r²SCAN puts Cu's and Ag's filled d levels too high, so such a compound's gap is typically 0.6 to 1.1 eV too narrow, and can close."], "values": {"electron_mass_mₑ": 0.84, "electron_masses_by_direction_mₑ": {"in the ab plane": 1.0, "along c": 0.62}, "electron_density_of_states_mass_mₑ": 1.3, "effective_density_of_conduction_states_at_300_K_per_cm3": 3.6e+19, "conduction_bottom_at": "K", "distance_to_the_next_conduction_band_eV": 0.57, "hole_mass_mₑ": 2.1, "hole_masses_by_direction_mₑ": {"in the ab plane": 1.6, "along c": 6.1}, "hole_density_of_states_mass_mₑ": 3.2, "effective_density_of_valence_states_at_300_K_per_cm3": 1.4e+20, "valence_top_at": "near k = (0, 0, 0.29)", "distance_to_the_next_valence_band_eV": 0.0}, "structure": {"cell": {"a": 10.19, "c": 5.782}, "sites": [["Nd", "6c", 0.1246, 0.357, 0], ["Cu", "2a", 0, 0, 0.4748], ["Si", "2b", "1/3", "2/3", 0.5871], ["S", "2b", "1/3", "2/3", 0.2238], ["S", "6c", 0.087, 0.2506, 0.4844], ["S", "6c", 0.113, 0.5881, 0.7292]], "relaxed_in": "r²SCAN", "starting_structure": "a calculated one from the Materials Project"}, "ground_state": {"method": "r²SCAN", "program": "our DFT code", "energy_above_hull_meV_per_atom": 0, "magnetic_order_without_4f_moments": "none"}, "run_times": {"this_property": ["Our DFT code, r²SCAN single point with band energies, 5 runs (24 atoms, 36 k-points): from 14 s (bands at 16 k-points) to 2.4 min (bands at 320 k-points) on 16 vCPUs (AMD EPYC), summing to 5.8 min.", "Our DFT code, r²SCAN single point with band energies, 2 runs (24 atoms, 36 k-points): 27 s (bands at 1 k-point) and 30 s (bands at 3 k-points) on 4 vCPUs (AMD EPYC).", "BoltzTraP2, band interpolation and Boltzmann transport (24 atoms, 6 bands, 223 irreducible k-points): 7 s on 4 vCPUs (Intel Xeon).", "Together these used 97 vCPU-minutes."]}}